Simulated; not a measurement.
{"formula": "LaYCo3", "space_group": "Cmcm", "property": "plasma frequency and Fermi velocity", "method": {"name": "r²SCAN", "program": "The DFT code and BoltzTraP2 26.3.1", "known_error": "In our tests on 28 metals, its plasma frequencies missed the measured ones by 13% in the median and were mostly too high, most of all in the magnets Fe and FeSn, at 1.7 and 2.6 times the measured."}, "notes": ["BoltzTraP2 interpolated the bands from 2938 irreducible k-points. The sums over the Fermi surface are at 300 K, without spin–orbit coupling. The plasma frequency is Drude's, unscreened. All electrons are taken to have one mean free path λ, which isn't calculated. Correlations that make electrons heavier are left out.", "These are the figures of the magnetic order that is given, and can change much with that order.", "The remaining notes are on the crystal's structure and ground state.", "r²SCAN puts the magnetic metals Cr, Fe and Co too low in energy beside many of their compounds, so one that has been made can seem unstable, most of all where that element is among its competing phases.", "r²SCAN can give a metal moments that are too large, or that the real one lacks, and can choose the wrong order."], "caution": "The crystal's structure or ground state is in some doubt; see the notes after the results.", "structure": {"cell": {"a": 4.278, "b": 23.612, "c": 3.975}, "sites": [["La", "4c", 0, 0.0726, 0.25], ["Y", "4c", 0, 0.7933, 0.25], ["Co", "4c", 0, 0.3772, 0.25], ["Co", "4c", 0, 0.4754, 0.25], ["Co", "4c", 0, 0.669, 0.25]], "relaxed_in": "r²SCAN", "starting_structure": "a calculated one from the Alexandria database"}, "values": {"plasma_frequency_eV": 1.15, "rms_fermi_velocity_1e5_m_per_s": 1.63, "resistivity_times_mean_free_path_1e-16_ohm_m2": 67.5, "lowest_plasma_frequency_eV": 0.91, "highest_plasma_frequency_eV": 1.48, "resistivity_times_mean_free_path_along_best_axis_1e-16_ohm_m2": 41.6, "resistivity_times_mean_free_path_along_worst_axis_1e-16_ohm_m2": 104}, "ground_state": {"method": "r²SCAN", "program": "dft", "energy_above_hull_meV_per_atom": 88, "magnetic_order": "antiferromagnetic"}, "notes_on_the_results": {"notes": ["The plasma frequency is 1.48 eV along c, 0.97 along a and 0.91 along b, with a root mean square of 1.15. On their own k-mesh, these sums have 0.38 states per eV and atom at the Fermi level.", "The resistivity times λ is 41.6 × 10⁻¹⁶ Ω m² along c, 92.2 along a and 104 along b, with a harmonic mean of 67.5.", "The remaining notes are on the crystal's structure and ground state.", "In its magnetic order, a distortion shifts atoms by up to 0.03 Å, which is averaged out in the structure that is given."]}, "run_times": {"this_property": ["r²SCAN single point with band energies, 26 runs (20 atoms, 240 k-points, spin-polarised): from 63 s (bands at 56 k-points) to 2.5 min (bands at 160 k-points) on 16 vCPUs (AMD EPYC), summing to 49 min.", "BoltzTraP2, band interpolation and Boltzmann transport, 5 runs (20 atoms, 20 bands): from 6 s (56 irreducible k-points) to 76 s (2,938 irreducible k-points) on 4 vCPUs (AMD EPYC), summing to 1.8 min.", "Together these used 13 vCPU-hours."]}}